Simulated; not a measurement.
{"formula": "Na4AgAuAs2", "space_group": "C2/m", "property": "electric field gradients and quadrupole couplings", "method": {"name": "r²SCAN", "program": "dft", "known_error": "These runs use's own PAW data, which differ from the ground state's."}, "notes": ["The gradients are for atoms at rest. Vzz is the tensor's principal value of largest size. A coupling is the size of eQVzz/h, for the isotope's tabulated quadrupole moment Q (Stone, IAEA, INDC(NDS)-0833, 2021).", "Spin–orbit coupling is left out, which can move the gradients at and beside Au. In our tests it moved some heavy elements' by next to nothing, and Bi's in Bi₂Se₃ by over half.", "The remaining notes are on the crystal's structure and ground state.", "With spin–orbit coupling a gap in r²SCAN is usually too narrow, so it needn't be nearer the real one than the gap without."], "values": {"sites": {"Na": {"Vzz_1e21_V_per_m2": -0.67, "asymmetry": 0.06, "isotope": "23Na", "quadrupole_coupling_size_MHz": 1.69, "highest_NQR_line_MHz": 0.847}, "Ag": {"Vzz_1e21_V_per_m2": -18.7, "asymmetry": 0.53}, "Au": {"Vzz_1e21_V_per_m2": -47.9, "asymmetry": 0.4, "Vzz_axis": "towards a neighbouring As", "isotope": "197Au", "quadrupole_coupling_size_MHz": 633, "highest_NQR_line_MHz": 325}, "As": {"Vzz_1e21_V_per_m2": -7.45, "asymmetry": 0.62, "isotope": "75As", "quadrupole_coupling_size_MHz": 56.0, "highest_NQR_line_MHz": 29.8}}}, "structure": {"cell": {"a": 7.264, "b": 8.777, "c": 5.657, "beta": 91.06}, "sites": [["Na", "8j", 0.1487, 0.3221, 0.7447], ["Ag", "2a", 0, 0, 0], ["Au", "2c", 0, 0, 0.5], ["As", "4i", 0.2883, 0, 0.7518]], "relaxed_in": "r²SCAN", "starting_structure": "a calculated one from the Open Quantum Materials Database"}, "ground_state": {"method": "r²SCAN", "program": "dft", "energy_above_hull_meV_per_atom": 0, "magnetic_order": "none"}, "notes_on_the_results": {"notes": ["By Löwdin's projections in the DFT code, Au's d orbitals hold 9.74 electrons, and dxy + dx²−y² − (dxz + dyz)/2 − dz² is +0.17, with z along the axis of Vzz. These counts move charge from anions to cations, so they compare only between sites with like neighbours, and to about 0.03 electron. A positive imbalance makes Vzz more positive, but uneven p orbitals, which aren't counted, often outweigh it.", "The gradient at Au is less sure than the known error says. Those of linear gold(I) were 11 to 38% too small, and those of square-planar gold(III) up to 1.9 mm/s off, most of all where the measured one is near zero.", "The remaining notes are on the crystal's structure and ground state.", "At its size, the gap in r²SCAN is typically 20 to 40% too narrow, by our tests, and can be under half the real one."]}, "run_times": {"this_property": ["r²SCAN single point with electric field gradients (8 atoms, 200 k-points): 26 s on 4 vCPUs (Intel Xeon).", "r²SCAN single point (8 atoms, 200 k-points): 32 s on 4 vCPUs (Intel Xeon).", "Together these used 3.9 vCPU-minutes."]}}